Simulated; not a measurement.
{"formula": "Na2Ge2Se5", "space_group": "Pna2_1", "property": "spin–orbit splittings at the band edges", "method": {"name": "r²SCAN with spin–orbit coupling", "program": "dft", "known_error": "In our tests on 11 semiconductors with no atom heavier than tellurium, r²SCAN's split-off energies were typically 5% under the measured ones (in Carrier and Wei, arXiv:cond-mat/0403409), while its gaps are usually too narrow, and its spin splittings have had only one test against measurement (Sakano et al., arXiv:1205.3005)."}, "notes": ["The bands, and so the gap, were made self-consistent with spin–orbit coupling, with no atom moved.", "The remaining notes are on the crystal's structure and ground state.", "The gap in r²SCAN+rVV10 is typically 20 to 30% too narrow, by our tests."], "structure": {"cell": {"a": 13.852, "b": 6.146, "c": 11.132}, "sites": [["Na", "4a", 0.0351, -0.0008, 0], ["Na", "4a", 0.0645, 0.4969, 0.2505], ["Ge", "4a", 0.1548, 0.5434, 0.5492], ["Ge", "4a", 0.2075, 0.037, 0.3573], ["Se", "4a", -0.0046, 0.4993, 0.501], ["Se", "4a", 0.0614, 0.9996, 0.2645], ["Se", "4a", 0.1601, 0.3937, 0.7464], ["Se", "4a", 0.2132, 0.9076, 0.5607], ["Se", "4a", 0.2396, 0.9038, 0.8965]], "relaxed_in": "r²SCAN+rVV10", "starting_structure": "a measured one from the Crystallography Open Database"}, "values": {"r²SCAN_gap_without_the_coupling_eV": 1.89, "r²SCAN_gap_with_the_coupling_eV": 1.87, "valence_top_at": "Γ", "conduction_bottom_at": "Γ", "valence_spin_splitting_meV": 0, "valence_spin_splitting_coefficient_α_eV_Å": "under 0.05", "conduction_spin_splitting_meV": 0, "conduction_spin_splitting_coefficient_α_eV_Å": 0.08}, "ground_state": {"method": "r²SCAN+rVV10", "program": "dft", "energy_above_hull_meV_per_atom": 0, "magnetic_order": "none"}, "notes_on_the_results": {"notes": ["Without the coupling, neither edge is a threefold level that lies clear of the other bands, so no split-off energy is given.", "Spins at the valence edge: the band's two branches lie within 1 meV of each other. Near Γ they have no splitting that is linear in k, or one with a coefficient under 0.05 eV Å. The fit gives about 0.040, which is too small to be resolved here.", "Spins at the conduction edge: the band's two branches lie within 1 meV of each other. Near Γ they part by 2αk, with a linear coefficient α of 0.08 eV Å along [0 1 0], 0.07 along [1 0 0], and next to nothing at right angles to both. The spins circle round the point at right angles to k, in Rashba's pattern. Their component along any one axis makes up at most 59% of their squared length, with each direction of k weighted by its splitting squared. Rashba's pattern makes up 99% of the spins' squared length, with the same weights."]}, "run_times": {"this_property": ["r²SCAN single point (36 atoms, 12 k-points): 76 s on 4 vCPUs (Intel Xeon).", "r²SCAN single point (36 atoms, 54 k-points): 57 s on 16 vCPUs (Intel Xeon).", "r²SCAN single point with band energies, 2 runs (36 atoms, 12 k-points): 46 s (bands at 17 k-points) and 66 s (bands at 40 k-points) on 16 vCPUs (Intel Xeon).", "r²SCAN+SOC single point with band energies (36 atoms, 12 k-points, with a search for the band edges over many further k-points): 13 min on 16 vCPUs (Intel Xeon).", "Together these used 4.3 vCPU-hours."]}}